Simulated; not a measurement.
{"formula": "Th2O(AsO3)(AsO4)", "space_group": "Cm", "property": "band gap", "method": {"name": "HSE06, without phonons or spin–orbit coupling, but for the values that name the coupling", "program": "dft", "known_error": "In our tests on crystals other than halides to which it gave 4 to 6 eV, HSE06 missed 14 measured band gaps by 0.4 eV on average, nearly always too narrow, and 28 edges of absorption by as much, either way."}, "notes": ["HSE06's band edges were sought on its k-mesh, at points where the ground state's bands lie at or near their edges, and where its own levels pointed to a narrower gap. So a place that symmetry doesn't fix is usually taken from those bands, and is only rough.", "The change that spin–orbit coupling makes to the gap is from HSE06 made self-consistent with it.", "Coordinates of k are in the reciprocal axes of the conventional cell."], "structure": {"cell": {"a": 9.202, "b": 7.294, "c": 6.777, "beta": 126.01}, "sites": [["Th", "2a", 0, 0, 0], ["Th", "2a", 0.4809, 0, 0.7128], ["As", "2a", 0.5022, 0, 0.2326], ["As", "2a", 0.9577, 0, 0.4836], ["O", "2a", 0.1444, 0, 0.4648], ["O", "2a", 0.3226, 0, 0.2459], ["O", "2a", 0.6642, 0, 0.5329], ["O", "2a", 0.763, 0, 0.9843], ["O", "4b", 0.016, 0.1787, 0.7055], ["O", "4b", 0.4949, 0.1747, 0.0626]], "relaxed_in": "r²SCAN", "starting_structure": "a calculated one from the Alexandria database"}, "values": {"band_gap_eV": 4.71, "gap_type": "indirect", "valence_top_at": "zone-boundary point k = (0.5, 0.5, 0)", "conduction_bottom_at": "Γ", "least_direct_gap_eV": 4.89, "least_direct_gap_at": "near k = (0.45, 0.01, 0.17)", "band_gap_with_spin_orbit_eV": 4.69, "least_direct_gap_with_spin_orbit_eV": 4.85}, "ground_state": {"method": "r²SCAN", "program": "dft", "energy_above_hull_meV_per_atom": 58, "band_gap_eV": 3.81, "band_gap_with_spin_orbit_eV": 3.79, "magnetic_order": "none"}, "run_times": {"this_property": ["HSE06 single point with band energies, 2 runs (12 atoms): 22 s (32 k-points, bands at 6 k-points) and 25 s (3×3×3 k-mesh, bands at 3 k-points) on 16 vCPUs (Intel Xeon).", "HSE06+SOC single point with band energies (12 atoms, 3×3×3 k-mesh, bands at 3 k-points): 75 s on 16 vCPUs (AMD EPYC).", "Together these used 33 vCPU-minutes."]}}